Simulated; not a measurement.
{"formula": "Ba2CuMgCr2F14", "space_group": "C2/c", "property": "electric field gradients and quadrupole couplings", "method": {"name": "r²SCAN+U (U = 3 eV on Cu and 1 eV on Cr)", "program": "dft", "known_error": "In our tests on 74 crystals, none a known magnet or with a U, 83 quadrupole couplings lay typically 10% from the measured ones, but small ones can be far off, and in four salts with nearly degenerate d orbitals Fe's Mössbauer splittings were mostly 1.6 to 3 times too large."}, "notes": ["The gradients are for atoms at rest. Vzz is the tensor's principal value of largest size. A coupling is the size of eQVzz/h, for the isotope's tabulated quadrupole moment Q (Stone, IAEA, INDC(NDS)-0833, 2021). A site's number counts its element's sites in the structure's order.", "The gradients are those of the magnetic state, whose order, uneven filling of the orbitals or slight distortion can give a site a gradient or an asymmetry that the structure's symmetry forbids. Where it makes a site's atoms differ, the largest is given. An NQR line leaves out the hyperfine field of that order, which would split it.", "The remaining notes are on the crystal's structure and ground state.", "In our tests on five chlorides and bromides, the gap in r²SCAN with a U was up to 1.5 eV too narrow. We have tested no fluoride, whose gap may be several eV too narrow.", "r²SCAN+U can choose the wrong magnetic order, or give one to a crystal that really has none."], "caution": "Some of these results are doubtful; see the notes after them.", "values": {"sites": {"Ba": {"Vzz_1e21_V_per_m2": -4.81, "asymmetry": 0.6, "isotope": "137Ba", "quadrupole_coupling_size_MHz": 27.5, "highest_NQR_line_MHz": 14.5}, "Cu": {"Vzz_1e21_V_per_m2": -22.7, "asymmetry": 0.45, "Vzz_axis": "at 88° to its shortest bond (to F)", "isotope": "63Cu", "quadrupole_coupling_size_MHz": 121, "highest_NQR_line_MHz": 62.4}, "Mg": {"Vzz_1e21_V_per_m2": 1.31, "asymmetry": 0.48, "isotope": "25Mg", "quadrupole_coupling_size_MHz": 6.32, "highest_NQR_line_MHz": 1.82}, "Cr": {"Vzz_1e21_V_per_m2": -2.13, "asymmetry": 0.32, "isotope": "53Cr", "quadrupole_coupling_size_MHz": 7.73, "highest_NQR_line_MHz": 3.93}, "F1": {"Vzz_1e21_V_per_m2": 7.71, "asymmetry": 0.88}, "F2": {"Vzz_1e21_V_per_m2": 9.22, "asymmetry": 0.46}, "F3": {"Vzz_1e21_V_per_m2": 9.86, "asymmetry": 0.6}, "F4": {"Vzz_1e21_V_per_m2": 8.12, "asymmetry": 0.24}, "F5": {"Vzz_1e21_V_per_m2": 6.5, "asymmetry": 0.39}, "F6": {"Vzz_1e21_V_per_m2": 7.06, "asymmetry": 0.09}, "F7": {"Vzz_1e21_V_per_m2": 7.17, "asymmetry": 0.25}}}, "structure": {"cell": {"a": 13.908, "b": 5.174, "c": 14.402, "beta": 91.33}, "sites": [["Ba", "8f", 0.1854, 0.4334, 0.1205], ["Cu", "4a", 0, 0, 0], ["Mg", "4e", 0, 0.948, 0.25], ["Cr", "8f", 0.1183, 0.4918, 0.3731], ["F", "8f", 0.0055, 0.3849, 0.6629], ["F", "8f", 0.0508, 0.0651, 0.1218], ["F", "8f", 0.0772, 0.3106, 0.4826], ["F", "8f", 0.1086, 0.1999, 0.2903], ["F", "8f", 0.1352, 0.2135, 0.9526], ["F", "8f", 0.1668, 0.2996, 0.7754], ["F", "8f", 0.2534, 0.0912, 0.5917]], "relaxed_in": "r²SCAN+U (U = 3 eV on Cu and 1 eV on Cr)", "starting_structure": "a calculated one from the Materials Project"}, "ground_state": {"method": "r²SCAN+U", "program": "dft", "energy_above_hull_meV_per_atom": 23, "magnetic_order": "ferrimagnetic", "kind_of_order_is_decided_in_this_method": false}, "notes_on_the_results": {"notes": ["By Löwdin's projections, Cu's d orbitals hold 9.15 electrons, and dxy + dx²−y² − (dxz + dyz)/2 − dz² is −0.76, with z along the axis of Vzz. These counts move charge from anions to cations, so they compare only between sites with like neighbours, and to about 0.03 electron. A positive imbalance makes Vzz more positive, but uneven p orbitals, which aren't counted, often outweigh it.", "Where the asymmetry is near 1, Vzz's sign and axis say little.", "The remaining notes are on the crystal's structure and ground state.", "The magnetic order is undecided, since the lowest states are too close to rank with confidence.", "The electrons with a U may settle in several states, and this is the lowest that a search found in this cell."]}, "run_times": {"this_property": ["r²SCAN+U single point with electric field gradients (40 atoms, 80 k-points, spin-polarised): 93 s on 16 vCPUs (AMD EPYC).", "r²SCAN+U single point (40 atoms, 80 k-points, spin-polarised): 1.9 min on 16 vCPUs (AMD EPYC).", "Together these used 55 vCPU-minutes."]}}